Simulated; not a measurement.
{"formula": "TlMnCl3", "space_group": "Pm-3m", "property": "relaxed structure and ground state", "method": {"name": "r²SCAN+U+rVV10 (U = 1.7 eV on Mn)", "program": "dft", "spin_orbit_shift_from": {"band gap": "r²SCAN+U+rVV10+SOC", "formation energy": "r²SCAN+U+rVV10+SOC"}, "in_general": "The crystal is relaxed with density functional theory in a plane-wave PAW code, using r²SCAN+U+rVV10, with spin. That is r²SCAN, a meta-GGA functional, with the nonlocal rVV10 term for dispersion forces and Dudarev's U of 1.4 eV on Ti, 1 eV on V, 1 eV on Cr, 1.7 eV on Mn, 2.5 eV on Fe, 2.3 eV on Co, 2.4 eV on Ni, 2.7 eV on Mo and 3 eV on W. DFT starts from a learned potential's guess (PET-MAD or PET-OMat) where that lies near the starting structure, and from the starting structure too where the guess goes far. A few collinear magnetic orders are tried wherever a moment survives, and the relaxation keeps the starting symmetry unless such an order, or an order of the orbitals, lowers it. All this is at 0 K, for perfectly ordered crystals, without zero-point energy or spin–orbit coupling. Each U acts on the metal's d orbitals, made orthogonal to its neighbours' orbitals. Shinagawa et al. fitted the values to oxides' enthalpies and cathodes' voltages (2026, arXiv:2611.35542), and we refitted V's and Fe's to measured enthalpies, since theirs act on other orbitals and are too strong on these. With a U the d electrons can settle in several states, so the DFT code searches for the lowest within the cell. Where its orbitals have less symmetry than the crystal, the atoms are free to follow. Bonding puts some charge into orbitals that are formally empty, most often under 0.4 of an electron for each orbital and spin, but up to about 0.75 in those that point at the anions around trivalent or tetravalent Mn or Ni. So a d shell's printed occupations add up to more than its ion's count, by about 0.3 for a divalent ion in an oxide, 1 for a trivalent one, 2 for a tetravalent one, and 2 to 4.5 where it is formally empty.", "caveats": ["The reference energies of O₂, F₂, Cl₂ and each metal with a U, and most values of U, were fitted to measured formation enthalpies, which may have included this crystal's."]}, "structure": {"cell": {"a": 4.989}, "sites": [["Tl", "1a", 0, 0, 0], ["Mn", "1b", 0.5, 0.5, 0.5], ["Cl", "3c", 0, 0.5, 0.5]], "relaxed_in": "r²SCAN+U+rVV10 (U = 1.7 eV on Mn)", "starting_structure": "a calculated one from the Materials Project", "before_relaxation": {"space_group": "Pm-3m", "cell": {"a": 5.069}, "sites": [["Tl", "1a", 0, 0, 0], ["Mn", "1b", 0.5, 0.5, 0.5], ["Cl", "3c", 0, 0.5, 0.5]]}}, "values": {"volume_Å3_per_atom": 24.84, "density_g_per_cm3": 4.89, "formation_energy_eV_per_atom": -1.465, "band_gap_eV": 4.18, "least_direct_gap_eV": 4.35, "formation_energy_with_spin_orbit_eV_per_atom": -1.425, "band_gap_with_spin_orbit_eV": 3.85, "magnetic_order": "antiferromagnetic", "net_spin_moment_μB_per_formula_unit": 0.0, "largest_atomic_spin_moment_μB": 4.42}, "notes_on_the_results": {"notes": ["Relaxed TlMnCl₃: space group Pm-3m, 5 atoms in the primitive cell, 24.84 Å³ per atom, 4.89 g/cm³", "Neighbours: Tl has 12 Cl at 3.53 Å [TlCl₁₂ cuboctahedron]. Mn has 6 Cl at 2.49 Å [MnCl₆ octahedron]. Cl has 2 Mn at 2.49 Å (180° apart) and 4 Tl at 3.53 Å.", "Formation energy: −1.465 eV per atom, from hcp Tl (space group P6_3/mmc), Mn's fitted energy and Cl₂'s fitted energy.", "Magnetism: antiferromagnetic, with no net moment. Spins are opposed in all of the Mn–Mn pairs at 4.99 Å and in none at 7.06 Å. The spins form alternating (111) layers, 2.9 Å apart. The pairs that Cl bridges at over 140° are Mn–Cl–Mn at 4.99 Å (180°), all opposed. The moments within atomic spheres, whose radii are about 0.4 of each atom's shortest bond and so grow with it, are Mn ±4.42 μB.", "This is the lowest state found from four collinear starts. On the structure relaxed from parallel spins, rougher runs with fewer k-points give the states these energies in meV per Mn, by the share of Mn–Mn pairs that are opposed: this order (all at 5.00 Å), −48; 2/3 at 5.00 Å, −35; 1/3 at 5.00 Å, −19.2; parallel, 0. With each relaxed and with the full k-points, this state lies 49 meV per Mn below parallel spins.", "Occupations of the d shells' natural orbitals, out of 1 for each spin, with U = 1.7 eV on Mn: Mn, majority 1.00 × 3, 0.99 × 2 and minority 0.10 × 2, 0.03 × 3.", "Band gap (r²SCAN+U+rVV10): 4.18 eV, indirect. The least direct gap is 4.35 eV. That is in the zone of the magnetic cell, which is twice as large as the crystal's primitive cell and folds its bands.", "Band gap in r²SCAN+U+rVV10, with spin–orbit coupling: 3.85 eV, against 4.18 eV without it.", "Spin moments in μB with the coupling (and without it, on the same k-mesh), started from the ground state's own along c: Mn 4.42 (4.42). Orbital moments aren't counted.", "In r²SCAN+U+rVV10 the coupling raises the formation energy by 0.040 eV per atom, to −1.425."]}, "run_times": {"this_calculation": ["The learned potential PET-OMat, first guess at the structure, which DFT may not use (5 atoms): 7 s on 4 vCPUs (AMD EPYC).", "r²SCAN+U+rVV10 single point, 7 runs (spin-polarised): from 3 s (5 atoms, 4×4×4 k-mesh, light settings) to 6 s (10 atoms, 3×3×3 k-mesh) on 4 vCPUs (AMD EPYC), summing to 29 s.", "r²SCAN+U+rVV10 relaxation (5 atoms, 5×5×5 k-mesh, spin-polarised, 4 steps): 7 s on 4 vCPUs (AMD EPYC).", "r²SCAN+U+rVV10 relaxation, 2 runs (spin-polarised): 6 s (5 atoms, 500 k-points, 2 steps) and 15 s (10 atoms, 6×6×6 k-mesh, 4 steps) on 16 vCPUs.", "r²SCAN+U+rVV10 single point with band energies (10 atoms, 6×6×6 k-mesh, bands at 20 k-points, spin-polarised): 4 s on 16 vCPUs (AMD EPYC).", "r²SCAN+U+rVV10 single point with band energies (10 atoms, 6×6×6 k-mesh, bands at 6 k-points, spin-polarised): 9 s on 4 vCPUs (AMD EPYC).", "r²SCAN+U+rVV10+SOC single point with band energies, 2 runs (10 atoms, 3×3×3 k-mesh): 33 s (bands at 7 k-points) and 2.2 min (with a search for the band edges over many further k-points) on 16 vCPUs.", "Together these used 54 vCPU-minutes."]}}